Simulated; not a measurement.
{"formula": "Ag3Sn", "space_group": "Pmmn", "property": "dilute substitutional solute", "of": {"solute": "Ga"}, "method": {"name": "r²SCAN supercell, relaxed in a fixed cell and corrected for its strain", "program": "dft", "known_error": "In pure non-magnetic metals, plain r²SCAN missed 22 measured heats of solution by 0.13 eV on average and up to 0.5, 32 changes of volume by 0.6 Å³ and up to 3.8, with transition metals' the worst, and 18 bindings with a vacancy by 0.07 eV and up to 0.2, and all three heats at saturation were 0.3 to 0.7 eV too high; no compound was checked."}, "notes": ["One atom of Ga took the place of one of Sn or Ag in a supercell of 48 atoms that repeats every 9.3 Å, and the atoms were relaxed in the fixed cell. Each of three unlike sites was calculated.", "No site between the atoms was calculated. Each relaxation kept its starting symmetry, so a lower form with less would have been missed. Zero-point motion and the entropy of vibrations are left out.", "An element's sites are numbered in the order in which the structure lists them.", "The values leave out spin–orbit coupling.", "The remaining notes are on the crystal's structure and ground state.", "r²SCAN puts grey tin, the reference for Sn, about 0.1 eV per atom too far below white tin, the metal (against the real difference in Mehl et al., arXiv:2010.07168). So a metal's formation energy can be about 0.1 eV too high for each Sn atom, as our fit to measured intermetallics also finds, with a wide scatter. That changes its energy above the hull only where elemental Sn is a competing phase."], "structure": {"origin_choice": 2, "cell": {"a": 4.801, "b": 6.005, "c": 5.219}, "sites": [["Ag", "2a", 0.25, 0.25, 0.1731], ["Ag", "4e", 0.25, 0.0004, 0.6623], ["Sn", "2b", 0.25, 0.75, 0.1679]], "relaxed_in": "r²SCAN", "starting_structure": "a measured one from the Crystallography Open Database"}, "values": {"replaces": "Sn", "heat_of_solution_from_its_element_eV": 0.05, "chemical_potential_of_the_replaced_atom_for_that_heat_from_its_element_eV": 0.0, "heat_of_solution_at_saturation_eV": 0.12, "change_of_volume_Å3_per_solute_atom": -7.3}, "ground_state": {"method": "r²SCAN", "program": "dft", "energy_above_hull_meV_per_atom": 19, "magnetic_order": "none"}, "notes_on_the_results": {"notes": ["Its heat of solution on Sn is 0.05 eV, counted from α-Ga (space group Cmce). That is for the growth of the host that favours the solute most, with a chemical potential, counted from the element at 0 K, of 0.00 eV for Sn, in equilibrium with elemental Ag. It would be 0.40 eV on Ag2 and 0.43 eV on Ag1, in the growth that favours each. At saturation the heat on Sn is 0.12 eV, with chemical potentials, counted from the elements at 0 K, of −0.06 eV for Ga and 0.00 eV for Sn, in equilibrium with elemental Sn and solid Ag₇Ga₂ (structure by analogy). The higher that is, the less dissolves.", "Relaxing moves the nearest atoms: 12 Ag by 0.06 Å inwards on average. By the cell's stress and the host's bulk modulus, each atom of Ga would shrink the crystal by 7.3 Å³, or 39% of a mean atom's volume. For the fixed cell's strain, 0.01 eV has been taken off its energy there. No moment was put on the solute."]}, "run_times": {"this_property": ["Choice of a supercell: 3 s on 16 vCPUs (Intel Xeon).", "r²SCAN single point, 9 runs: from 12 s (8 atoms, 1,134 k-points) to 5.8 min (48 atoms, 189 k-points) on 16 vCPUs (AMD EPYC), summing to 16 min.", "r²SCAN relaxation in a fixed cell, 6 runs (48 atoms, 18 k-points): from 43 s to 51 s (both of those: 4 steps) on 16 vCPUs (AMD EPYC), summing to 4.7 min.", "Together these used 5.5 vCPU-hours.", "Its runs, timed or not, include those on the perfect crystal, but not any shared ones behind its elements' energies and its competing phases."]}}